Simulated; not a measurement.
{"step": "HCl* → Cl* + H*", "face": "θ-CuAl₂(001)", "about": "Part of a network of reactions for the thermal atomic layer deposition of CuAl2 on itself. The slab was cut from the crystal at rev-vdW-DF2's lattice (a = 6.044, c = 4.870 Å), and is 7.1 Å thick, with its lowest 55% of atoms held and Al outermost. In rev-vdW-DF2 it had the lowest surface energy of 29 endings of 9 low-index faces that aren't polar, each in its smallest cell, at chemical potentials midway between those of the film's equilibria with its two neighbouring solids. In rev-vdW-DF2's tests of this slab with Cl, CO and an adatom, a finer k-mesh than the energies' moved an energy of adsorption by up to 0.07 eV (5.8%), a wider cell (where the site was the same) by 0.02 eV (1.8%), and more held layers by 0.10 eV (8.0%), where the percentages are of those energies' mean size. The film is taken to be this form of the crystal, though it may grow in another, or be amorphous.", "method": "Plane-wave PAW DFT in our DFT code. rev-vdW-DF2 made the structures and vibrations, from starts that learned potentials proposed, and r²SCAN+rVV10, optB88-vdW and RPBE are single points on those structures. optB88-vdW is close kin to rev-vdW-DF2, so their agreement shows little, and RPBE has no dispersion, so it binds large fragments too weakly. A star marks what is adsorbed. Each fragment is alone in its cell on a clean face, where a film that grows is crowded and rough. Energies are electronic, with no zero-point energy unless they say so. The slab is Al64Cu24, with its lowest 48 atoms held, in a cell of 1.46 nm² by 22.5 Å, with a dipole correction. Its k-mesh is 3×3 for structures and 3×3 for energies, which are extrapolated from a Gaussian smearing of 0.2 eV. Each energy had a search for lower electronic states. rev-vdW-DF2's also tested for a magnet, and the other methods have spin only where it found one. Wavenumbers are with the slab held still, so by the reduced mass the stretch of a bond to one of its atoms is too low, by up to about half where that atom is much the lighter. Reactants and products are each at their lowest found, and apart, from runs that aren't among those timed here. Free molecules and solids were relaxed in rev-vdW-DF2 too, in cells and meshes of their own, and each method has one cutoff for them and the slab. Atoms count as bonded within 1.22 times the sum of their covalent radii plus 0.1 Å, and hollows of different stacking aren't told apart.", "search": "The learned potential PET-MAD began 18 scans and 40 guesses with the bonds half made, and refined the lowest, which it also tried at 24 other places. Another learned potential climbed from 32 copies of the lowest tops. DFT tried 3 of the lowest paths, and a lower one may exist. Moves between sites and conformers are taken to be faster than the step. One calculator jumped between all these structures, which is the likely cause of any warning on its trajectory's energy.", "known_errors": ["Against 15 barriers of small molecules on Ru, Rh, Ir and NiAl, derived from measurements (three are those of functionals that match molecular beams, one of them RPBE), the mean absolute error was 0.41 eV (46% of the mean size) in rev-vdW-DF2, 0.50 (55%) in r²SCAN+rVV10, 0.35 (39%) in optB88-vdW and 0.16 (18%) in RPBE. On average rev-vdW-DF2 put the 7 from the gas 0.56 eV (77%) too low, the 5 splittings on the surface 0.29 eV (31%) too low and the 3 recombinations 0.28 eV (22%) too high. In rev-vdW-DF2, 29 differences between them of over 0.2 eV (0.87 on average) were 58% off, and 86% had the right sign. So rev-vdW-DF2 missed our pass mark (0.2 eV and 25%, with differences under 50% off and 85% right in sign). RPBE met it. Trends between faces are barely tested. No measured case had a halogen, a precursor or a large ligand, or was on Mo or a silicide.", "A random 162 steps were searched again on PET-MAD alone, about three times as hard and from another seed. In rev-vdW-DF2 its top was over 0.1 eV lower (about 14% of a typical barrier) in 24, and that much higher in 11. Only 10 of the lower ones were converged saddles that lead to the products, and those were at most 0.5 eV lower.", "As a test of the program alone, VASP made r²SCAN+rVV10 single points on the same structures for 1099 steps of smaller fragments without spin. Its barriers differed from our DFT code's by a mean 0.004 eV (0.6% of their mean size), and by at most 0.03."], "outcome": "The top is a saddle that was converged on DFT's forces, with a negative curvature along its mode. DFT relaxations from its two sides gave the structures before and after it. Those could stop at 0.05 eV/Å, so either may be a shelf and no true minimum.", "top_above_the_reactants_eV": {"rev-vdW-DF2": 0.06, "r²SCAN+rVV10": 0.05, "optB88-vdW": 0.07, "RPBE": 0.16, "range": "0.11 eV, of values near zero (0.02 eV without RPBE)"}, "top_above_the_free_molecule_eV": {"rev-vdW-DF2": -0.17, "r²SCAN+rVV10": -0.18, "optB88-vdW": -0.18, "RPBE": 0.1, "range": "0.28 eV, 178% of their mean size (0.01 eV without RPBE)", "signs": "differ, but only by RPBE's"}, "reaction_energy_eV": {"rev-vdW-DF2": -1.48, "r²SCAN+rVV10": -1.49, "optB88-vdW": -1.62, "RPBE": -1.35, "range": "0.27 eV, 18% of their mean size (0.14 eV without RPBE)", "signs": "agree"}, "rates": {"about": "By transition-state theory, at kT/h over the highest in free energy of the top and the two sides, with no tunnelling, diffusion or count of equivalent paths. Where two fragments meet, a constant is per site, and is to be multiplied by both coverages. The adsorbate's atoms vibrate harmonically on a rigid slab, with imaginary modes and those under 50 cm⁻¹ raised to that, which understates the entropy of what is loosely bound.", "°C": [200, 300, 400], "forward": {"rev-vdW-DF2_zero_point_change_to_the_top_eV": -0.05, "rev-vdW-DF2_prefactor_over_the_top_at_300_°C_per_s": "1.3e+12", "log10_rate_constant_per_s": {"rev-vdW-DF2": [12.0, 12.0, 12.0], "r²SCAN+rVV10": [12.2, 12.2, 12.1], "optB88-vdW": [11.9, 11.9, 11.9], "RPBE": [11.0, 11.2, 11.3], "range": [1.2, 1.0, 0.8], "range_without_RPBE": [0.3, 0.3, 0.2]}}, "backward": {"rev-vdW-DF2_zero_point_change_to_the_top_eV": -0.04, "rev-vdW-DF2_prefactor_over_the_top_at_300_°C_per_s": "6.2e+12", "log10_rate_constant_per_s": {"rev-vdW-DF2": [-3.3, -0.4, 1.6], "r²SCAN+rVV10": [-3.1, -0.3, 1.6], "optB88-vdW": [-4.8, -1.7, 0.5], "RPBE": [-2.9, -0.1, 1.8], "range": [1.9, 1.6, 1.3], "range_without_RPBE": [1.7, 1.4, 1.1]}}, "from_the_gas": {"about": "Of an ideal gas that is trapped at every collision, and then either leaves or takes this step, on 15 sites a nm².", "collisions_per_site_and_s_at_10_Pa": [13000.0, 12000.0, 11000.0], "log10_chance_per_collision": {"rev-vdW-DF2": [-0.3, -0.4, -0.6], "r²SCAN+rVV10": [-0.2, -0.4, -0.5], "optB88-vdW": [-0.2, -0.4, -0.5], "RPBE": [-2.8, -2.6, -2.4], "range": [2.6, 2.2, 1.9], "range_without_RPBE": [0.1, 0.0, 0.1]}}}, "in_rev-vdW-DF2": {"apart": {"HCl*": "no bond to the slab", "Cl*": "Cl to 1 Al", "H*": "H to 1 Al"}, "along_the_path": {"before": {"eV_against_the_top_on_the_structures_mesh": -0.06, "parting_Cl1–H2_Å": 1.33, "bonded": "no bond to the slab"}, "top": {"eV_against_the_top_on_the_structures_mesh": 0.0, "parting_Cl1–H2_Å": 1.43, "bonded": "no bond to the slab"}, "after": {"eV_against_the_top_on_the_structures_mesh": -1.57, "parting_Cl1–H2_Å": 2.73, "bonded": "Cl to 1 Al; H to 2 Al"}}, "at_the_top": {"bonds_to_the_slab_Å": "none, and the nearest contact is 2.19 Å", "own_bonds_Å": {"Cl1–H2": 1.43}, "bader_charge_e": -0.33, "bader_charges_e": {"Cl1": -0.45, "H2": 0.12}, "work_function_eV": {"clean": 4.06, "with_it": 4.29}, "largest_move_of_a_slab_atom_Å": 0.1, "wavenumbers_cm-1": "140i 30 53 431 487 1250", "structure_Å": "Cl1 0.00 0.00 2.85; H2 0.67 -0.74 1.83"}}, "notes": ["No barrier was sought between the gas and its adsorbed state."], "run_times": ["a search for a fragment's poses with the learned potential PET-MAD (90 atoms): 211 s on 16 vCPUs (AMD EPYC).", "a search for a step's saddles with the learned potential PET-MAD (90 atoms): 709 s on 16 vCPUs (AMD EPYC).", "rev-vdW-DF2 search for a saddle and its ends in our DFT code, with the learned potential PET-MAD choosing the steps, 2 runs (90 atoms): 460 to 1,153 s each on 16 vCPUs (AMD EPYC).", "rev-vdW-DF2 relaxation of a slab in our DFT code (88 atoms): 45 s on 16 vCPUs (AMD EPYC).", "rev-vdW-DF2 single point on a slab in our DFT code, with a search for lower electronic states, 3 runs (88 to 90 atoms): 23 to 285 s each on 16 vCPUs (AMD EPYC).", "r²SCAN+rVV10 single point on a slab in our DFT code, with a search for lower electronic states, 2 runs (88 to 90 atoms): 96 to 165 s each on 16 vCPUs (AMD EPYC).", "optB88-vdW single point on a slab in our DFT code, with a search for lower electronic states, 2 runs (88 to 90 atoms): 29 to 36 s each on 16 vCPUs (AMD EPYC).", "RPBE single point on a slab in our DFT code, with a search for lower electronic states, 2 runs (88 to 90 atoms): 28 to 32 s each on 16 vCPUs (AMD EPYC).", "searches for saddles and their ends with a learned potential, and not DFT (90 atoms): 28 s on one shared H100.", "rev-vdW-DF2 force constants of an adsorbate by finite differences in our DFT code (90 atoms): 300 s on 16 vCPUs (AMD EPYC)."]}